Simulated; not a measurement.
{"conductor": "Al (fcc)", "boundary": "Σ3 (11 11 -7)/(-1 -1 17)[1-10] asymmetric tilt boundary", "disorientation_deg": 60, "series": ["The resistance of grain boundaries in Al (fcc): the misorientation of the (111) twin, on other planes through [1-10]", "The resistance of the Σ3 (11 11 -7)/(-1 -1 17)[1-10] asymmetric tilt boundary in cubic conductors"], "method": "Landauer transmission at zero bias between two semi-infinite perfect crystals, from plane-wave PAW DFT in our DFT code, in r²SCAN, PBEsol and LAK (the meta-GGA of Lebeda, Aschebrock and Kümmel), all on one structure. The junction's potential comes from a slab of 238 atoms, with about 15 Å or more of each crystal, k-points that span 38 Å or more, a Gaussian smearing of 0.1 eV and no search for lower electronic states. Each crystal's potential comes from a bulk run of its own. The plane waves fade out smoothly around 300 eV in r²SCAN, 300 eV in PBEsol and 570 eV in LAK. The conductance per area, G, is averaged over the electrons' energies at 300 K, with the atoms at rest, and is summed over 443 inequivalent k-points in r²SCAN, which the program refined. With G₁ and G₂ the perfect crystals' ballistic conductances, the specific resistance is 1/G − (1/G₁ + 1/G₂)/2, a formula that takes the arriving electrons' directions to be randomised. 1 fΩ m² is 10⁻¹⁵ Ω m². In r²SCAN, PBEsol and LAK we left out the program's second self-consistent run, at 300 K and on refined k-points.", "structure_found_by": "The clean boundary is flat, ordered and at 0 K. 1,800 trials on interatomic potentials, ranked by the learned potential PET-MAD, proposed its forms. r²SCAN relaxed the best in a periodic bicrystal, whose boundaries are about 20 Å apart, and this is the lowest that ended soundly, or the simplest that ties with it. It was then set between two perfect crystals at r²SCAN's lattice, which were held at the offset of that bicrystal's grains, and r²SCAN relaxed the 26 Å between them again, in a slab with about 7 Å or more of each.", "tests": "On 15 ordered grain boundaries in 11 conductors, 25 Å of each crystal in the slab changed the resistance by at most 0.5%. Relaxing a region about 10 Å thicker around each of those boundaries changed its resistance by at most 2%. As a second code, SIESTA with TBtrans repeated 200 of our smaller ordered boundaries in PBEsol, on the same structures and by the same formula. Of those, 95 had a guest, and 183 were drawn at random. It gave no result on 2 more. Our DFT code's whole resistance differed from SIESTA's by a median 1.3%, and by at most 20%.", "lab_check": "This method missed its lab check. As a share of what measured polycrystals show for each boundary crossed, which is itself uncertain by up to twofold, the median resistance of clean coincidence boundaries was about 90% in Al, 20% in Cu and 20% in Ni. Against less certain measurements it was about 50% in Au and 80% in Mo. Aluminium's coherent twin resisted 9 times as much as in its one measurement, in each of two programs. Earlier studies by this method missed too, as real boundaries in bulk metals resisted more than the calculated ones.", "results": {"r²SCAN": {"specific_resistance_fOhm_m2": 0.238, "conductance_per_fOhm_m2": 1.064, "perfect_crystal's_ballistic_conductance_per_fOhm_m2": {"lower grain": 1.39, "upper grain": 1.47}, "percent_of_channels_reflected": {"lower grain": 23.2, "upper grain": 27.4}, "percent_that_must_reflect_for_want_of_a_channel_at_the_same_wavevector_of_this_cell": {"lower grain": 5.0, "upper grain": 10.0}, "program's_estimate_of_the_k_sum's_error_in_the_conductance_percent": 0.6}, "PBEsol": {"specific_resistance_fOhm_m2": 0.219, "conductance_per_fOhm_m2": 1.13, "perfect_crystal's_ballistic_conductance_per_fOhm_m2": {"lower grain": 1.47, "upper grain": 1.54}, "percent_of_channels_reflected": {"lower grain": 22.9, "upper grain": 26.6}, "percent_that_must_reflect_for_want_of_a_channel_at_the_same_wavevector_of_this_cell": {"lower grain": 5.0, "upper grain": 9.0}, "program's_estimate_of_the_k_sum's_error_in_the_conductance_percent": 0.6}, "LAK": {"specific_resistance_fOhm_m2": 0.242, "conductance_per_fOhm_m2": 1.045, "perfect_crystal's_ballistic_conductance_per_fOhm_m2": {"lower grain": 1.36, "upper grain": 1.44}, "percent_of_channels_reflected": {"lower grain": 23.2, "upper grain": 27.4}, "percent_that_must_reflect_for_want_of_a_channel_at_the_same_wavevector_of_this_cell": {"lower grain": 5.0, "upper grain": 10.0}, "program's_estimate_of_the_k_sum's_error_in_the_conductance_percent": 0.5}}, "range_across_methods_as_percent_of_their_mean": 9.8, "resistivity_that_one_such_boundary_across_a_line_every_10_nm_would_add_uOhm_cm": {"r²SCAN": 2.38, "PBEsol": 2.19, "LAK": 2.42}, "copper_calculated_likewise": {"boundary": "Σ3 (11 11 -7)/(-1 -1 17)[1-10] asymmetric tilt boundary", "specific_resistance_fOhm_m2": {"r²SCAN": 0.12, "PBEsol": 0.12, "LAK": 0.122}, "this_boundary's_over_that": {"r²SCAN": 2.0, "PBEsol": 1.8, "LAK": 2.0}}, "the_boundary": {"about": "In r²SCAN, for the clean boundary in the periodic bicrystal. A bond joins atoms within 3.41 Å. An atom is disturbed if its neighbours lie, as a root mean square, over a tenth of the shortest bond from their places in either grain.", "lattice_constants_A": [3.995, 3.995, 3.995], "energy_J_m2": 0.489, "excess_volume_A3_per_A2": 0.3, "repeat's_area_A2": 68.1, "the_boundary's_plane_is": "no mirror or glide plane", "disturbed_atoms_per_nm2": 27.9, "net_bonds_missing_per_nm2": 8.8, "shortest_distances_A": {"bicrystal": {"Al–Al": 2.7}, "bulk": {"Al–Al": 2.82}}}, "its_electrons": {"method": "r²SCAN", "percent_reflected_at_0.15_eV_below_the_Fermi_level_at_it_and_0.15_eV_above": [23, 26, 26]}, "structure": {"repeat_in_the_plane_A": [[2.8246, 0.0, 0.0], [1.4123, 24.0924, 0.0]], "lower_crystal": {"fills_the_heights_below_A": 6.518, "vectors_A": [[-2.8246, 0.0, 0.0], [-1.4123, -24.0924, 0.0], [1.4123, 10.8457, 0.2342]], "atoms_A": [["Al", 2.118, 12.046, 9.68]]}, "atoms_between_A": [["Al", 3.531, 15.6, 6.643], ["Al", 0.706, 2.359, 6.884], ["Al", 2.118, 13.2, 7.122], ["Al", 3.531, 24.052, 7.345], ["Al", 0.706, 10.797, 7.581], ["Al", 2.118, 21.646, 7.811], ["Al", 2.118, 8.401, 8.047], ["Al", 3.531, 19.237, 8.277], ["Al", 0.706, 5.996, 8.517], ["Al", 2.118, 16.836, 8.754], ["Al", 2.118, 3.59, 8.987], ["Al", 3.531, 14.428, 9.234], ["Al", 0.706, 1.189, 9.456], ["Al", 2.118, 12.02, 9.691], ["Al", 3.531, 22.871, 9.92], ["Al", 0.706, 9.623, 10.167], ["Al", 2.118, 20.459, 10.383], ["Al", 2.118, 7.219, 10.63], ["Al", 3.531, 18.062, 10.865], ["Al", 0.706, 4.815, 11.094], ["Al", 2.118, 15.659, 11.338], ["Al", 2.118, 2.426, 11.562], ["Al", 3.531, 13.246, 11.797], ["Al", 0.706, 0.014, 12.016], ["Al", 2.118, 10.855, 12.277], ["Al", 3.531, 21.682, 12.475], ["Al", 0.706, 8.447, 12.738], ["Al", 2.118, 19.296, 12.978], ["Al", 2.118, 6.036, 13.197], ["Al", 3.531, 16.888, 13.444], ["Al", 0.706, 3.675, 13.707], ["Al", 2.118, 14.476, 13.901], ["Al", 2.118, 1.254, 14.109], ["Al", 3.531, 12.105, 14.405], ["Al", 2.118, 22.905, 14.548], ["Al", 2.118, 9.669, 14.834], ["Al", 3.531, 20.551, 15.103], ["Al", 0.706, 7.238, 15.287], ["Al", 2.118, 18.118, 15.544], ["Al", 2.118, 4.942, 15.916], ["Al", 3.531, 15.681, 15.999], ["Al", 0.706, 2.474, 16.219], ["Al", 2.118, 0.02, 16.597], ["Al", 2.118, 13.374, 16.596], ["Al", 0.706, 10.896, 16.905], ["Al", 2.118, 21.842, 17.295], ["Al", 2.118, 8.348, 17.356], ["Al", 3.531, 19.366, 17.61], ["Al", 2.118, 16.813, 18.062], ["Al", 2.118, 3.609, 18.332], ["Al", 0.706, 6.126, 18.407], ["Al", 0.706, 1.061, 18.665], ["Al", 2.118, 12.096, 19.016], ["Al", 3.531, 14.599, 19.121], ["Al", 0.706, 9.603, 19.308], ["Al", 2.118, 20.571, 19.733], ["Al", 3.531, 23.08, 19.958], ["Al", 3.531, 18.068, 20.013], ["Al", 2.118, 2.192, 20.675], ["Al", 2.118, 4.964, 20.686], ["Al", 2.118, 7.712, 20.764], ["Al", 2.118, 10.652, 21.366], ["Al", 2.118, 13.419, 21.393], ["Al", 2.118, 16.165, 21.467], ["Al", 2.118, 19.09, 22.077], ["Al", 2.118, 21.842, 22.152], ["Al", 0.706, 0.483, 22.283], ["Al", 0.706, 3.435, 22.664], ["Al", 0.706, 6.216, 22.782], ["Al", 0.706, 8.967, 23.039], ["Al", 0.706, 11.874, 23.37], ["Al", 3.531, 14.657, 23.493], ["Al", 3.531, 17.404, 23.754], ["Al", 3.531, 20.294, 24.105], ["Al", 3.531, 23.084, 24.259], ["Al", 2.118, 1.784, 24.45], ["Al", 2.118, 4.64, 24.733], ["Al", 2.118, 7.423, 24.94], ["Al", 2.118, 10.23, 25.178], ["Al", 2.118, 13.077, 25.44], ["Al", 2.118, 15.857, 25.651], ["Al", 2.118, 18.662, 25.901], ["Al", 2.118, 21.516, 26.171], ["Al", 0.706, 0.23, 26.365], ["Al", 0.706, 3.037, 26.586], ["Al", 0.706, 5.855, 26.84], ["Al", 0.706, 8.659, 27.062], ["Al", 0.706, 11.471, 27.301], ["Al", 3.531, 14.288, 27.547], ["Al", 3.531, 17.091, 27.773], ["Al", 3.531, 19.912, 28.017], ["Al", 3.531, 22.743, 28.258], ["Al", 2.118, 1.464, 28.473], ["Al", 2.118, 4.271, 28.707], ["Al", 2.118, 7.08, 28.949], ["Al", 2.118, 9.89, 29.179], ["Al", 2.118, 12.699, 29.415], ["Al", 2.118, 15.515, 29.656], ["Al", 2.118, 18.329, 29.883], ["Al", 2.118, 21.149, 30.123], ["Al", 2.118, 23.971, 30.357], ["Al", 0.706, 2.692, 30.589], ["Al", 0.706, 5.499, 30.828], ["Al", 0.706, 8.31, 31.062], ["Al", 0.706, 11.121, 31.297], ["Al", 3.531, 13.932, 31.526], ["Al", 3.531, 16.748, 31.756], ["Al", 3.531, 19.566, 31.984], ["Al", 3.531, 22.384, 32.22], ["Al", 2.118, 1.106, 32.454]], "upper_crystal": {"fills_the_heights_above_A": 32.582, "vectors_A": [[2.8246, 0.0, 0.0], [1.4123, 24.0924, 0.0], [0.0, 2.8149, 0.2342]], "atoms_A": [["Al", 2.118, 12.689, 29.42]]}}, "run_times": ["r²SCAN relaxation between two leads, in our DFT code (170 atoms): 55 s on 32 vCPUs (AMD EPYC).", "r²SCAN transmission in our DFT code (238 atoms): 140 s on one H100.", "PBEsol transmission in our DFT code (238 atoms): 165 s on one H100.", "LAK transmission in our DFT code (238 atoms): 273 s on one H100."]}